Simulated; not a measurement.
{"formula": "Zr2Co5AlB2", "space_group": "P4/mbm", "property": "electric field gradients and quadrupole couplings", "method": {"name": "r²SCAN", "program": "dft", "known_error": "In our tests on 74 crystals, none a known magnet or with a U, 83 quadrupole couplings lay typically 10% from the measured ones, but small ones can be far off, and in four salts with nearly degenerate d orbitals Fe's Mössbauer splittings were mostly 1.6 to 3 times too large."}, "notes": ["The gradients are for atoms at rest. Vzz is the tensor's principal value of largest size. A coupling is the size of eQVzz/h, for the isotope's tabulated quadrupole moment Q (Stone, IAEA, INDC(NDS)-0833, 2021). A site's number counts its element's sites in the structure's order.", "At Zr, Co1, Co2 and B, a coarser mesh of k-points may change the gradient by up to a quarter, or by 0.04 × 10²¹ V/m² where it is small.", "The gradients are those of the magnetic state, whose order, uneven filling of the orbitals or slight distortion can give a site a gradient or an asymmetry that the structure's symmetry forbids. Where it makes a site's atoms differ, the largest is given. An NQR line leaves out the hyperfine field of that order, which would split it.", "The remaining notes are on the crystal's structure and ground state.", "r²SCAN puts the magnetic metals Cr, Fe and Co too low in energy beside many of their compounds, so one that has been made can seem unstable, most of all where that element is among its competing phases.", "r²SCAN can give a metal moments that are too large, or that the real one lacks, and can choose the wrong order."], "caution": "Some of these results are doubtful; see the notes after them.", "structure": {"cell": {"a": 8.752, "c": 3}, "sites": [["Zr", "4g", 0.1773, 0.6773, 0], ["Co", "2c", 0, 0.5, 0.5], ["Co", "8j", 0.068, 0.2241, 0.5], ["Al", "2a", 0, 0, 0], ["B", "4g", 0.3819, 0.8819, 0]], "relaxed_in": "r²SCAN", "starting_structure": "a calculated one from the Alexandria database"}, "values": {"sites": {"Zr": {"Vzz_1e21_V_per_m2": -5.68, "asymmetry": 0.77, "isotope": "91Zr", "quadrupole_coupling_size_MHz": 24.2, "highest_NQR_line_MHz": 6.64}, "Co1": {"Vzz_1e21_V_per_m2": -2.23, "asymmetry": 0.76, "isotope": "59Co", "quadrupole_coupling_size_MHz": 22.7, "highest_NQR_line_MHz": 4.56}, "Co2": {"Vzz_1e21_V_per_m2": 2.62, "asymmetry": 0.49, "isotope": "59Co", "quadrupole_coupling_size_MHz": 26.6, "highest_NQR_line_MHz": 5.57}, "Al": {"Vzz_1e21_V_per_m2": 1.04, "asymmetry": 0.0, "Vzz_axis": "along c", "isotope": "27Al", "quadrupole_coupling_size_MHz": 3.69, "highest_NQR_line_MHz": 1.11}, "B": {"Vzz_1e21_V_per_m2": -0.16, "asymmetry": 0.99, "isotope": "11B", "quadrupole_coupling_size_MHz": 0.158, "highest_NQR_line_MHz": 0.091}}}, "ground_state": {"method": "r²SCAN", "program": "dft", "energy_above_hull_meV_per_atom": 22, "magnetic_order": "ferromagnetic"}, "notes_on_the_results": {"notes": ["By Löwdin's projections, Al's p orbital along the axis of Vzz holds 0.79 electrons, and the two across it 0.91 each on average. These counts move charge from anions to cations, so they compare only between sites with like neighbours, and to about 0.03 electron. In our tests an imbalance of under 0.2 electron followed the gradient poorly.", "Where the asymmetry is near 1, Vzz's sign and axis say little."]}, "run_times": {"this_property": ["r²SCAN single point with electric field gradients, 2 runs (20 atoms, spin-polarised): 62 s (352 k-points) and 1.8 min (792 k-points) on 16 vCPUs (AMD EPYC).", "r²SCAN single point (20 atoms, 384 k-points, spin-polarised): 68 s on 16 vCPUs (AMD EPYC).", "Together these used 63 vCPU-minutes."]}}